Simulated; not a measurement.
{"formula": "Y4ScAg", "space_group": "P4/mmm", "property": "a calculation that gave no result", "of": {"calculation": "magnetocrystalline anisotropy", "settings": {"functional": "r2SCAN", "self-consistent": false}}, "method": {"name": "magnetocrystalline anisotropy, for the crystal as relaxed in r²SCAN", "program": "dft"}, "notes": ["The remaining notes are on the crystal's structure and ground state.", "r²SCAN can give a metal moments that are too large, or that the real one lacks, and can choose the wrong order."], "structure": {"cell": {"a": 3.637, "c": 13.104}, "sites": [["Y", "2g", 0, 0, 0.3614], ["Y", "2h", 0.5, 0.5, 0.1737], ["Sc", "1a", 0, 0, 0], ["Ag", "1d", 0.5, 0.5, 0.5]], "relaxed_in": "r²SCAN", "starting_structure": "a calculated one from the Alexandria database"}, "ground_state": {"method": "r²SCAN", "program": "dft", "energy_above_hull_meV_per_atom": 55, "magnetic_order": "ferrimagnetic"}, "notes_on_the_results": {"notes": ["The anisotropy is not settled, since the spins' response to spin–orbit coupling could not be solved."]}, "run_times": {"this_calculation": ["r²SCAN single point with force-theorem magnetic anisotropy, stopped by an error (6 atoms, 200 k-points, spin-polarised): 16 s on 16 vCPUs (AMD EPYC)."]}}